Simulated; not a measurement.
{"property": "capture of carriers at a defect's level", "host": "tetragonal SrTiO₃", "formula": "SrTiO3", "space_group": "I4/mcm", "defect": "Cu on a site of Ti", "symbol": "Cu_Ti", "level": "(-1/-2)", "series": ["Capture at the levels of Cu_Ti in tetragonal SrTiO₃", "Capture at the (-1/-2) level of Cu_Ti in tetragonal SrTiO₃, alone and with a neighbouring defect", "Capture at the (-1/-2) level of defects on a site of Ti in tetragonal SrTiO₃", "Capture at the (-1/-2) level of Cu on a cation's site, in several hosts"], "method": "Every value is calculated by DFT, and not measured, in our plane-wave PAW DFT code. Each is under its method's name: the screened hybrid HSE06; DD-r²SCAN, which is r²SCAN with a share of 1/ε∞ = 0.177 of unscreened exact exchange; the middle-range hybrid HISS; or plain r²SCAN, whose gap is too narrow. The cell has 130 sites, on r²SCAN's lattice, with one mean-value k-point and smooth cutoffs centred on 510 eV (HSE06 and HISS) and 540 eV (DD-r²SCAN and r²SCAN). Each charge's start came from a search of many sites, shapes and spins in r²SCAN and HSE06. HSE06 relaxed those starts. To find two states that a downhill path joins, one charge's structure is then given the other charge and relaxed. Each method relaxed both states at those spins, and followed each along the line through the minima, with closed shells kept unpolarised. Lower electronic states were searched for at both minima's structures, and not at the other points. The points take a looser SCF tolerance than the default, which moved a test's energy by under 0.2 meV. Where the carrier leaves its orbital on the defect, the difference of the two curves is extended as a straight line. Levels have Kumagai and Oba's correction (Phys. Rev. B 89, 195205), and count from that method's own band edges. The ions beyond the cell are added, as a second vibration that a point charge displaces, to the relaxation energies, Huang–Rhys factors, light, barriers and cross-sections. Cross-sections follow Alkauskas, Yan and Van de Walle (Phys. Rev. B 90, 075202), on each method's anharmonic curves. All take HSE06's electron–phonon coupling with the bands within 26 meV of the edge, uncorrected for the cell's charge, and a point charge's Sommerfeld factor at HSE06's harmonic mean mass. That analysis is by our own code. There is no spin–orbit coupling, dispersion term, vibrational entropy or narrowing of the gap by vibrations.", "lab_check": {"result": "This kind missed most of the marks that were set before it was compared with measurements. Only its levels passed. The figures are HSE06's, mostly for Si, Ge and GaN, and no gate oxide or silicon nitride was checked.", "levels": "Passed in HSE06 and DD-r²SCAN, and missed in the other two. 55 of 57 were found, and missed by 0.13 eV on average (10% of the gap), and by up to 0.67. DD-r²SCAN's missed by 0.13, HISS's by 0.18 and r²SCAN's by 0.28. Differences within a host missed by 0.14 eV, which is 90% of their mean size, though those over 0.2 eV had the right sign in 93% of pairs. The only three in oxides (Ga₂O₃ and ZnO) were all about 0.4 eV too shallow (34 to 71% of their depth). HSE06's gaps of GaN and AlN are 8% too narrow, and the other hybrids' 5 to 16% too wide. Oxides' gaps may be further off.", "relaxation_energies": "Missed. 20 were too large by 0.17 eV on average (53% of the measured mean), as an offset and not a factor, and the other hybrids' were larger still. In GaN about 0.07 eV of that comes from how the measured ones are defined. Changes within a host were good to 28%, and those over 0.1 eV had the right sign in 96% of pairs. Ten phonon energies were 37% too low, largely as they leave out the ions beyond the cell.", "light": "Missed. All 16 energies were too low, by 0.45 eV on average (17%; DD-r²SCAN's missed by 12% and HISS's by 11%) and by up to 1.3 in ZnO, though changes over 0.2 eV within a host all had the right sign. Ten widths in GaN were within 11% on average, but their order was unreliable.", "cross_sections": "Missed badly. 30 of 44 got a value. The 16 that release under three times their relaxation energy were off by a median factor of 10, and by up to 10⁵. The other 14 were off by a median factor of about 6,000, and by up to 10¹⁰ or more, nearly all too low, as were all 7 at attractive centres.", "barriers": "Missed. The cross-sections' own had a value for only 11, which missed by 0.02 eV on average, or as much as their size. Of the 16 classical barriers on the curves, 8 were under 0.1 eV, and the rest were 0.12 to 2.3 eV. So a high barrier or a small cross-section here doesn't show that the real capture is slow."}, "known_error": "A random sample, of 69 levels of 25 defects, was repeated in HSE06 in a cell about twice as large, at one k-point. In gaps over 2 eV the levels moved by 0.3% of the gap on average, the relaxation energies by 1.5% of their mean and the barriers by 5% of theirs. In narrower gaps those were 1.3%, 7% and 27%, the last mostly in a few cases. Cross-sections typically moved under twofold, but at worst by over 10⁵ (in Ge). By the later, fuller set of those repeats, about one in nine distances between the minima, and one in seven Huang–Rhys factors, moved by 10% or more. Searching 26 crossings in all coordinates changed their barriers by about 20% of their mean, and lowered 5 by over 0.1 eV. In a small cell, VASP's HSE06 repeated 172 sums of the two relaxation energies to 0.3% of their mean in the wider gaps, and to 0.5% in the narrower. In one more it ended in another electronic state, and was 55% higher. A barrier that rests on an extended curve is rough. Searching 47 defects again, with three times the random moves, found a state that was over 0.1 eV lower at 5 of their 154 stable charges (3%), all in oxides.", "definitions": "Q is the mass-weighted distance along the straight line from the higher charge's minimum (x = 0) to the lower's (x = 1). A charge's relaxation energy is its energy at the other's structure above its own minimum. Its phonon energy is from the cell's curvature along Q about that minimum, and its Huang–Rhys factor counts the phonons in its relaxation. A barrier on the curves is the least classical energy at which the two states meet, with the carrier at its band's edge. Tunnelling or a crossing off the line can make a real activation energy far lower, and a repulsive centre's field adds to it. Marcus's is (released − λ)²/4λ, for the mean relaxation energy λ, where the two are within twofold. A capture is inverted if it releases more than the final charge's relaxation energy. Light's energies are vertical ones, between the level and that band's edge. They're given where they lie in the gap and both charges keep the carrier on the defect, and don't show that it glows. A width is at half height, for a Gaussian. It takes one vibration along the line for all those in the cell, and so is narrower than they would give wherever soft and stiff ones both take part. A cross-section is for direct capture by many phonons alone, into one final structure, and is the coefficient over √(3kT/m), with the density-of-states mass. It leaves out capture through excited or hydrogen-like states, other vibrations, Auger capture and light, so a real one can be far larger. The carrier is taken to be in its band, though many oxides trap holes by themselves. A host's atom between the sites, with an empty site beside it, has sometimes just swung aside by about 1 Å, with its bonds whole. A small v is a vacancy.", "notes_with_values_in_HSE06_unless_they_name_another_method": ["This host has a very soft polar vibration, so its values depend more than most on the cell and the lattice.", "Some of these results are doubtful; see the notes after them."], "band_gap_eV": {"HSE06": 3.35, "DD-r²SCAN": 3.75, "HISS": 4.06, "r²SCAN": 2.3}, "level_above_valence_band_eV": {"HSE06": 1.24, "DD-r²SCAN": 1.62, "HISS": 1.39, "r²SCAN": 1.2}, "distance_between_the_minima_u½Å": {"HSE06": 2.46, "DD-r²SCAN": 2.49, "HISS": 2.73, "r²SCAN": 3.51}, "longest_move_of_an_atom_Å": {"HSE06": 0.18, "DD-r²SCAN": 0.15, "HISS": 0.18, "r²SCAN": 0.18}, "part_of_each_relaxation_energy_from_ions_beyond_the_cell_eV": 0.31, "states": [{"charge": -1, "net_spin_μB": 2, "structure_in_HSE06": "One Cu lies on a 6-fold site of Ti, with 6 O at 1.97 to 2.01 Å.", "relaxation_energy_eV": {"HSE06": 0.95, "DD-r²SCAN": 0.96, "HISS": 1.05, "r²SCAN": 0.8}, "phonon_energy_meV": {"HSE06": 30, "DD-r²SCAN": 29, "HISS": 29, "r²SCAN": 19}, "Huang_Rhys_factor": {"HSE06": 25.0, "DD-r²SCAN": 25.0, "HISS": 29.0, "r²SCAN": 30.0}}, {"charge": -2, "net_spin_μB": 1, "structure_in_HSE06": "One Cu lies on a 6-fold site of Ti, with 6 O at 1.99 to 2.13 Å.", "relaxation_energy_eV": {"HSE06": 1.02, "DD-r²SCAN": 1.02, "HISS": 1.1, "r²SCAN": 0.84}, "phonon_energy_meV": {"HSE06": 32, "DD-r²SCAN": 31, "HISS": 31, "r²SCAN": 20}, "Huang_Rhys_factor": {"HSE06": 25.0, "DD-r²SCAN": 26.0, "HISS": 29.0, "r²SCAN": 30.0}}], "electron_capture": {"reaction": "Cu_Ti(-1) + e⁻ → Cu_Ti(-2)", "centre": "repulsive", "energy_released_eV": {"HSE06": 2.11, "DD-r²SCAN": 2.13, "HISS": 2.66, "r²SCAN": 1.11}, "barrier_rests_on_an_extended_curve_in": "HSE06, DD-r²SCAN, HISS and r²SCAN", "barrier_on_the_curves_eV": {"r²SCAN": 0.02}, "Marcus's_barrier_eV": {"HSE06": 0.32, "DD-r²SCAN": 0.33, "HISS": 0.59, "r²SCAN": 0.02}, "emitted_light_eV": {"HSE06": 1.1, "DD-r²SCAN": 1.12, "HISS": 1.56, "r²SCAN": 0.26}, "its_width_at_0_K_eV": {"HSE06": 0.52, "DD-r²SCAN": 0.53}, "absorbed_light_that_frees_the_carrier_eV": {"HSE06": 3.07, "DD-r²SCAN": 3.09, "HISS": 3.71, "r²SCAN": 1.91}, "doubts_on_the_cross_section": "With the coupling at Cu_Ti(-1) instead, HSE06 gives 7.4e-20 cm².", "direct_multiphonon_cross_section_at_300_K_cm²": {"HSE06": 1.6e-18, "DD-r²SCAN": 1.6e-18, "HISS": 1.4e-20, "r²SCAN": 1.7e-15}, "its_range_among_the_hybrids_in_decades": 2.1, "in_HSE06": {"coupling_eV_per_u½Å": 0.011, "coupling_taken_at": "Cu_Ti(-2)", "Sommerfeld_factor_at_300_K": 0.83, "coefficient_at_300_K_cm³_per_s": 1.9e-11, "cross_section_cm²": {"150 K": 5.8e-19, "450 K": 4.7e-18}, "its_activation_energy_near_300_K_eV": 0.06}}, "hole_capture": {"reaction": "Cu_Ti(-2) + h⁺ → Cu_Ti(-1)", "centre": "attractive", "energy_released_eV": {"HSE06": 1.24, "DD-r²SCAN": 1.62, "HISS": 1.39, "r²SCAN": 1.2}, "barrier_on_the_curves_eV": {"HSE06": 0.02, "HISS": 0.03, "r²SCAN": 0.05}, "Marcus's_barrier_eV": {"HSE06": 0.02, "DD-r²SCAN": 0.1, "HISS": 0.02, "r²SCAN": 0.04}, "emitted_light_eV": {"HSE06": 0.29, "DD-r²SCAN": 0.66, "HISS": 0.35, "r²SCAN": 0.39}, "its_width_at_0_K_eV": {"DD-r²SCAN": 0.51}, "absorbed_light_that_frees_the_carrier_eV": {"HSE06": 2.26, "DD-r²SCAN": 2.63, "HISS": 2.5, "r²SCAN": 2.04}, "doubts_on_the_cross_section": "An attractive centre often captures much faster through its hydrogen-like states.", "direct_multiphonon_cross_section_at_300_K_cm²": {"HSE06": 3.7e-15, "DD-r²SCAN": 3.8e-16, "HISS": 3.6e-15, "r²SCAN": 4e-15}, "its_range_among_the_hybrids_in_decades": 1.0, "in_HSE06": {"coupling_eV_per_u½Å": 0.013, "coupling_taken_at": "Cu_Ti(-1)", "Sommerfeld_factor_at_300_K": 1.7, "coefficient_at_300_K_cm³_per_s": 2.4e-08, "cross_section_cm²": {"150 K": 5.7e-15, "450 K": 3e-15}, "its_activation_energy_near_300_K_eV": -0.01}}, "agreement_between_methods": {"the_level_lies": {"in the gap's lower half": "HSE06, DD-r²SCAN and HISS", "in the gap's upper half": "r²SCAN"}, "the_lower_barrier_on_the_curves_is": {"the hole's": "HSE06, DD-r²SCAN and HISS", "neither, within 0.05 eV or both too high": "r²SCAN"}, "the_electron's_capture_is": {"inverted": "HSE06, DD-r²SCAN, HISS and r²SCAN"}, "the_hole's_capture_is": {"inverted": "HSE06, DD-r²SCAN, HISS and r²SCAN"}, "range_of_λ_among_the_hybrids_as_percent_of_its_mean": 9}, "atoms_in_HSE06": {"orbital_that_takes_the_carrier": "By Löwdin's projections at x = 0.5 and one k-point, which can make like atoms differ, it has 51% on Cu1 (mostly d), 13% on O2 (mostly p), 10% on O6 (mostly p) and 6% on O1 (mostly p), and 3% on the half of the atoms that is furthest from the defect.", "bonds_and_near_distances_that_change_most_Å_from_-1_to_-2": ["O2–Cu1 1.970 → 2.123", "O2–Ti1 1.934 → 1.794", "O6–Cu1 2.005 → 2.135", "Sr2–O7 2.683 → 2.801", "O7–Sr8 2.845 → 2.737", "Ti2–O8 2.008 → 1.906"], "columns": "atom | place at x = 0, in Å from the defect's middle | move to x = 1, in Å | moments at x = 0 and 1, in μB | Bader charges likewise", "nearest_atoms": ["Cu1 | 0.00 0.00 0.00 | 0.00 0.00 0.00 | 1.11 0.78 | 1.54 1.31", "O1 | 1.45 1.33 0.03 | 0.02 0.06 0.07 | 0.14 0.04 | -1.29 -1.31", "O2 | -0.08 -0.03 1.97 | -0.09 -0.06 0.15 | 0.14 0.00 | -1.29 -1.30", "O3 | -1.35 1.43 -0.08 | -0.02 0.01 -0.02 | 0.13 0.05 | -1.29 -1.32", "O4 | -1.45 -1.37 -0.08 | -0.02 -0.04 -0.07 | 0.11 0.04 | -1.28 -1.30", "O5 | 1.35 -1.47 0.03 | 0.01 0.01 0.03 | 0.11 0.05 | -1.29 -1.31", "O6 | 0.08 -0.02 -2.00 | 0.08 0.06 -0.12 | 0.11 0.00 | -1.28 -1.29", "Sr1 | 0.00 -2.71 -1.92 | -0.01 0.01 -0.01 | 0.00 0.00 | 1.64 1.63", "Sr2 | 0.00 -2.69 1.96 | 0.00 0.01 0.01 | 0.00 0.00 | 1.64 1.63", "Sr3 | -2.73 0.03 -1.91 | 0.01 -0.01 -0.01 | 0.00 0.00 | 1.64 1.63", "Sr4 | 2.73 0.03 -1.91 | 0.01 -0.01 -0.01 | 0.00 0.00 | 1.64 1.63", "Sr5 | 0.01 2.75 -1.90 | 0.00 -0.01 -0.01 | 0.00 0.00 | 1.64 1.63", "Sr6 | -2.71 0.03 1.95 | -0.02 -0.01 0.01 | 0.00 0.00 | 1.64 1.63", "Sr7 | 2.72 0.03 1.95 | 0.01 -0.01 0.01 | 0.00 0.00 | 1.64 1.63", "Ti1 | 0.00 0.05 3.90 | 0.00 0.00 0.00 | 0.02 0.00 | 2.40 2.38", "O7 | -1.32 -1.49 3.95 | -0.03 0.01 0.14 | 0.00 0.00 | -1.35 -1.35", "Ti2 | 0.01 0.05 7.84 | 0.01 0.01 -0.03 | 0.00 0.00 | 2.40 2.40", "O8 | 0.08 -0.03 5.84 | 0.07 0.01 0.07 | 0.01 0.00 | -1.36 -1.36", "Sr8 | -2.75 0.03 5.89 | -0.01 -0.01 0.01 | 0.00 0.00 | 1.64 1.63"]}, "curves_in_HSE06": {"columns": "x | Q in u½Å | the cell's energy in eV above its own minimum, of Cu_Ti(-1) | of Cu_Ti(-2). Brackets mark a point that the curve leaves out, as one charge's electrons are changing their state there or before it, and a dash one that wasn't obtained.", "points": ["-1.89 | -4.64 | 2.623 | –", "-1.42 | -3.48 | 1.417 | –", "-0.95 | -2.33 | 0.611 | –", "-0.47 | -1.14 | 0.144 | (1.305)", "0.00 | 0.00 | 0.000 | 0.704", "0.25 | 0.61 | 0.041 | 0.401", "0.50 | 1.23 | 0.161 | 0.180", "0.75 | 1.84 | 0.362 | 0.046", "1.00 | 2.46 | 0.642 | 0.000", "1.44 | 3.54 | 1.329 | 0.146", "1.89 | 4.63 | (1.902) | 0.612", "2.32 | 5.71 | – | 1.414", "2.77 | 6.81 | – | 2.616"]}, "host_crystal": {"primitive_cell_Å": ["-5.5178 0.0000 0.0000", "0.0000 -5.5178 0.0000", "2.7589 2.7589 3.9129"], "supercell_matrix": [[-2, 1, 0], [-1, -1, 1], [2, 1, 3]], "nearest_image_Å": 12.3, "means_over_directions_in_r²SCAN": {"optical_permittivity": 5.65, "static_permittivity": 335.0, "mean_longitudinal_optical_phonon_meV": 91}, "masses_of_one_band_and_valley_in_HSE06": {"electron": {"density_of_states": 1.0, "harmonic_mean": 0.59}, "hole": {"density_of_states": 3.2, "harmonic_mean": 1.2}}}, "notes_on_the_results": {"notes_with_values_in_HSE06_unless_they_name_another_method": ["In HISS the carrier changes its orbital on the defect between the minima. The curves keep to one orbital, so barriers beyond that change are less sure.", "In the search for starts, HSE06's perfect cell of this host gained energy by distorting, and a defect's two charges may take unequal parts of that gain."]}, "run_times": ["HSE06 relaxation and search for lower electronic states in our DFT code, 3 runs (130 atoms): 29 to 57 s each on one H100.", "HSE06 in our DFT code: both charges' relaxations, the points of both curves, and the searches for lower electronic states (130 atoms): 241 s on one H100.", "HSE06 relaxation of the perfect supercell, and band edges in the primitive cell, in our DFT code (130 atoms): 22 s on one H100.", "HSE06 electron–phonon couplings with the band edges in our DFT code (130 atoms): 176 s on one H100.", "DD-r²SCAN in our DFT code: both charges' relaxations, the points of both curves, and the searches for lower electronic states (130 atoms): 260 s on one H100.", "DD-r²SCAN relaxation of the perfect supercell, and band edges in the primitive cell, in our DFT code (130 atoms): 32 s on one H100.", "HISS in our DFT code: both charges' relaxations, the points of both curves, and the searches for lower electronic states (130 atoms): 277 s on one H100.", "HISS relaxation of the perfect supercell, and band edges in the primitive cell, in our DFT code (130 atoms): 38 s on one H100.", "r²SCAN in our DFT code: both charges' relaxations, the points of both curves, and the searches for lower electronic states (130 atoms): 859 s on 32 vCPUs (AMD EPYC 9755).", "r²SCAN relaxation of the perfect supercell, and band edges in the primitive cell, in our DFT code (130 atoms): 18 s on 32 vCPUs (Intel Xeon)."]}